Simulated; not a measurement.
{"formula": "MnBi", "space_group": "P6_3/mmc", "property": "magnetic moments under pressure", "method": {"name": "r²SCAN, from cells of slightly less and more volume with the shape and atoms relaxed, at 0 K", "program": "dft", "known_error": "In our tests of r²SCAN on three strongly magnetic metals, the net moment's fall with pressure was within 12% of the measured one in two of them, but three times too small in YFe₂, and in 29 crystals whose d ln m/d ln V was 1 or more, another meta-GGA found no magnetic order in half, and typically differed by a factor of two in the rest."}, "notes": ["r²SCAN can give V, Cr or Mn moments that are too large, or that the real metal lacks, and may then make it far too soft. In one test, on ten metals in which a third or more of the atoms were of those elements and had at least 1 μB, three bulk moduli were 24 to 43% below the measured ones, and the rest within 18%.", "The values leave out spin–orbit coupling.", "The remaining notes are on the crystal's structure and ground state.", "r²SCAN can give a metal moments that are too large, or that the real one lacks, and can choose the wrong order.", "r²SCAN's large moments on Mn made several metals' volumes over 5% too large in our tests."], "values": {"log_moment_slope_with_log_volume": 0.6, "hydrostatic_bulk_modulus_GPa": 47.9}, "structure": {"cell": {"a": 4.305, "c": 6.062}, "sites": [["Mn", "2a", 0, 0, 0], ["Bi", "2c", "1/3", "2/3", 0.25]], "relaxed_in": "r²SCAN", "starting_structure": "a measured one from the Crystallography Open Database"}, "ground_state": {"method": "r²SCAN", "program": "dft", "energy_above_hull_meV_per_atom": 0, "magnetic_order": "ferromagnetic"}, "notes_on_the_results": {"notes": ["With 2% less and more volume (steps of 0.02 in ln V), and the shape and atoms relaxed, in the same magnetic order, the pressure changes by +0.99 and −0.92 GPa, which is a bulk modulus of 47.9 GPa. Each 1% of volume changes a by 0.22% and c by 0.55%.", "The integral of the spin density's size, which is 2.30 μB per atom, changes by −1.22% when squeezed and by +1.19% when stretched, so d ln m/d ln V is 0.60. The net moment changes by −0.040 and +0.036 μB per formula unit."]}, "run_times": {"this_property": ["r²SCAN relaxation in a fixed cell, 7 runs (4 atoms, 2,816 k-points, spin-polarised, 1 step): 8 to 12 s each on 16 vCPUs (AMD EPYC), summing to 73 s."]}}